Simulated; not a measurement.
{"formula": "ErCoIn5", "space_group": "P4/mmm", "property": "electric field gradients and quadrupole couplings", "method": {"name": "r²SCAN", "program": "our DFT code", "known_error": "In our tests on 74 crystals, 83 quadrupole couplings of various elements lay typically 10% from the measured ones, and within 25% four times in five, though small ones can be far off."}, "notes": ["The gradients are for atoms at rest. Vzz is the tensor's principal value of largest size. A coupling is the size of eQVzz/h, for the isotope's tabulated quadrupole moment Q (Stone, IAEA, INDC(NDS)-0833, 2021). A site's number counts its element's sites in the structure's order.", "Spin–orbit coupling is left out, which can move the gradients at and beside In. In our tests it moved some heavy elements' by next to nothing, and Bi's in Bi₂Se₃ by over half.", "In our tests on five metals of lanthanides with 4f in the core, each relaxed in both codes, our DFT code's and VASP's gradients at atoms other than the lanthanide and Pt differed by up to a quarter, and small ones and their asymmetries by more.", "Any hyperfine field from the 4f moments of Er is left out.", "The remaining notes are on the crystal's structure and ground state.", "Er is calculated as trivalent, with its 4f electrons held in the core, so their moment and levels are left out. Its PAW file is pslibrary's, regenerated with an added f projector that was set by agreement with VASP.", "r²SCAN puts the magnetic metals Cr, Fe and Co too low in energy beside many of their compounds, so one that has been made can seem unstable, most of all where that element is among its competing phases."], "caution": "Some of these results are doubtful; see the notes after them.", "structure": {"cell": {"a": 4.529, "c": 7.407}, "sites": [["Er", "1a", 0, 0, 0], ["Co", "1b", 0, 0, 0.5], ["In", "1c", 0.5, 0.5, 0], ["In", "4i", 0, 0.5, 0.3062]], "relaxed_in": "r²SCAN", "starting_structure": "a calculated one from the Materials Project"}, "values": {"sites": {"Er": {"Vzz_1e21_V_per_m2": null}, "Co": {"Vzz_1e21_V_per_m2": null}, "In1": {"Vzz_1e21_V_per_m2": 9.96, "asymmetry": 0.0, "Vzz_axis": "along c", "isotope": "115In", "quadrupole_coupling_size_MHz": 186, "highest_NQR_line_MHz": 31.0}, "In2": {"Vzz_1e21_V_per_m2": 19.3, "asymmetry": 0.47, "Vzz_axis": "at right angles to c", "isotope": "115In", "quadrupole_coupling_size_MHz": 360, "highest_NQR_line_MHz": 58.9}}}, "ground_state": {"method": "r²SCAN", "program": "our DFT code", "energy_above_hull_meV_per_atom": 1, "magnetic_order_without_4f_moments": "none"}, "notes_on_the_results": {"notes": ["In 10²¹ V/m², Vzz comes out as −0.19 (asymmetry 0.00) at Er. That isn't given as a value, since the 4f electrons are frozen as a round shell, which leaves out their own gradient.", "In 10²¹ V/m², Vzz comes out as +0.3 (asymmetry 0.00) at Co. That isn't given as a value, since it changes much with the k-points.", "By Löwdin's projections, In1's p orbital along the axis of Vzz holds 0.62 electrons, and the two across it 0.75 each on average; In2's p orbital along the axis of Vzz holds 0.53 electrons, and the two across it 0.77 each on average. These counts move charge from anions to cations, so they compare only between sites with like neighbours, and to about 0.03 electron. In our tests such counts followed large changes of a gradient, but not always those of about 10%."]}, "run_times": {"this_property": ["Our DFT code, r²SCAN single point with electric field gradients (7 atoms, 2,592 k-points): 17 s on 16 vCPUs (AMD EPYC).", "Our DFT code, r²SCAN single point with electric field gradients (7 atoms, 1,210 k-points): 23 s on 4 vCPUs (AMD EPYC).", "Our DFT code, r²SCAN single point (7 atoms, 576 k-points): 23 s on 4 vCPUs (AMD EPYC).", "Together these used 7.6 vCPU-minutes."]}}